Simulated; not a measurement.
{"material": "amorphous HfSrO₃ on GaN", "family": "amorphous insulators on GaN and silicon carbide", "design": {"channel": "GaN", "host": "Sr", "guest": "Hf", "share": 0.5, "nitrogen": 0}, "what": "one cell of amorphous HfSrO₃", "formula": "Hf20Sr20O60", "method": "Quenched from the melt with the learned potential PET-MAD, which also gave the vibrations, and relaxed with its cell in r²SCAN (our DFT code). The gap with vibrations is from one snapshot, so its difference from the gap at rest is noisy. A gap is at Γ. It passes over one filled level for every 20 anions, and up to as many empty ones that are spread over fewer than ten atoms. The optical permittivity is from r²SCAN in VASP.", "check_against_measurements": {"summary": "Barriers for holes were compared with 18 photoemission values from three groups, mostly of simple oxides on GaN. A change of insulator within one group's values was 0.63 eV off, against 1.03 eV for predicting no change, but among the metal oxides alone it was hardly better than predicting no change. Barriers for electrons failed the same check (1.6 eV off, no better than no change), and oxynitrides, the interface's own dipole and the other properties are unchecked.", "properties": {"barrier for holes": {"bar": "missed, with an error in a change of 0.63 eV, where 0.5 was allowed and predicting no change gives 1.03", "least_change_taken_as_resolved": "0.65 eV"}}, "failed": {"barrier for electrons": "an error in a change of 1.63 eV, against a bar of 0.50 and 1.60 for predicting no change"}}, "known_limit": "Against 12 measured cases on GaN and SiC, ten of this method's conduction edges were within about 0.8 eV, as often high as low. MgO's was about 3 eV too low, and that of an oxide of Al and Ti 1.5 eV too high. So a change in the barrier for electrons between insulators was no better than predicting none.", "caveats": ["By our own rule, a cell is partly crystallised if its cations' strongest Bragg peak is over half a perfect crystal's. Glassy ones have 0.15 to 0.4 of it, and some lie between.", "The hybrid's gaps of these glasses can miss those of real films by about 2 eV either way. Silica's is 9.9 eV against a measured 8.9 (Afanas'ev and Stesmans, 2000), and MgO's barriers on GaN are 2.3 eV for holes and 0.1 for electrons, against a measured 1.2 and 2.8 (Supardan and colleagues, 2019)."], "quench_ps": 13.8, "partly_crystallised": false, "density_g_cm3": 6.589, "optical_permittivity_zz": 3.495, "gap_ev": {"r2scan": 3.872, "hse06": 4.848, "dielectric_dependent_pbe0": 5.903, "dielectric_dependent_pbe0_with_vibrations": 5.745}, "cations": {"Hf": {"anions_around": 5.8, "median_bond_angstrom": 2.085}, "Sr": {"anions_around": 6.3, "median_bond_angstrom": 2.57}}, "largest_force_left_ev_angstrom": 0.048, "structure_from_learned_potential": {"lattice_angstrom": [[11.812, 0.0, 0.0], [0.0, 11.812, 0.0], [0.0, 0.0, 11.812]], "sites_fractional": [["O", 0.7853, 0.8905, 0.0339], ["Hf", 0.3584, 0.4379, 0.6508], ["Hf", 0.7209, 0.5993, 0.309], ["Hf", 0.6965, 0.0344, 0.1082], ["O", 0.8651, 0.0533, 0.1649], ["O", 0.4544, 0.7825, 0.3545], ["O", 0.8935, 0.6381, 0.8728], ["Hf", 0.4082, 0.983, 0.9374], ["Hf", 0.9307, 0.888, 0.1212], ["Sr", 0.4859, 0.5591, 0.1468], ["O", 0.9211, 0.3502, 0.7082], ["O", 0.4481, 0.5605, 0.5726], ["Hf", 0.8501, 0.4924, 0.7935], ["Sr", 0.8165, 0.9712, 0.8446], ["O", 0.5261, 0.8592, 0.8844], ["O", 0.102, 0.3301, 0.0562], ["O", 0.2647, 0.8991, 0.906], ["O", 0.326, 0.978, 0.1369], ["Hf", 0.0988, 0.9663, 0.8613], ["O", 0.3663, 0.5127, 0.8082], ["Sr", 0.9843, 0.5342, 0.0464], ["Hf", 0.5778, 0.9013, 0.7208], ["O", 0.6738, 0.0484, 0.717], ["O", 0.1739, 0.8076, 0.2822], ["O", 0.4573, 0.7798, 0.671], ["Sr", 0.2236, 0.4325, 0.9304], ["O", 0.9912, 0.7277, 0.1451], ["Sr", 0.9832, 0.2713, 0.8972], ["O", 0.9354, 0.8865, 0.2931], ["Hf", 0.5213, 0.4647, 0.875], ["O", 0.4941, 0.3519, 0.7336], ["O", 0.0605, 0.3598, 0.509], ["Sr", 0.8839, 0.4255, 0.4635], ["O", 0.4568, 0.0204, 0.3281], ["O", 0.0275, 0.7752, 0.4952], ["O", 0.065, 0.9568, 0.0486], ["O", 0.0463, 0.482, 0.8372], ["Hf", 0.3008, 0.6952, 0.3184], ["O", 0.6587, 0.1724, 0.205], ["O", 0.6764, 0.4919, 0.818], ["O", 0.5096, 0.6108, 0.9538], ["Sr", 0.2272, 0.997, 0.3564], ["Sr", 0.6854, 0.7184, 0.9435], ["O", 0.8353, 0.2172, 0.3693], ["Sr", 0.3647, 0.712, 0.8454], ["O", 0.7102, 0.1336, 0.9734], ["Hf", 0.15, 0.6662, 0.5535], ["O", 0.1374, 0.6133, 0.3791], ["O", 0.8494, 0.4102, 0.9531], ["Hf", 0.8992, 0.0655, 0.3293], ["O", 0.005, 0.8346, 0.8243], ["O", 0.5013, 0.3015, 0.321], ["Sr", 0.5671, 0.1816, 0.8313], ["O", 0.1668, 0.0299, 0.7275], ["O", 0.532, 0.9887, 0.0706], ["O", 0.2182, 0.5082, 0.5791], ["O", 0.7044, 0.336, 0.5065], ["O", 0.3301, 0.0684, 0.5193], ["O", 0.7187, 0.4321, 0.2804], ["Hf", 0.4867, 0.72, 0.5138], ["O", 0.8092, 0.5485, 0.6348], ["O", 0.3614, 0.309, 0.5325], ["O", 0.0584, 0.0975, 0.3227], ["O", 0.2935, 0.1977, 0.3008], ["O", 0.3355, 0.5401, 0.2787], ["Hf", 0.6644, 0.2771, 0.3535], ["Sr", 0.4446, 0.19, 0.1458], ["Sr", 0.1401, 0.1511, 0.143], ["Sr", 0.2936, 0.9045, 0.6407], ["O", 0.5927, 0.1422, 0.4576], ["Hf", 0.4617, 0.8977, 0.2059], ["Sr", 0.7773, 0.1642, 0.5835], ["O", 0.8802, 0.6257, 0.3528], ["Hf", 0.0602, 0.6687, 0.8141], ["O", 0.1614, 0.6427, 0.9465], ["Hf", 0.6205, 0.9804, 0.4084], ["O", 0.9793, 0.0797, 0.8671], ["O", 0.5228, 0.3693, 0.0119], ["Hf", 0.0795, 0.4187, 0.6623], ["Sr", 0.7172, 0.3265, 0.0724], ["O", 0.2145, 0.3455, 0.7371], ["Hf", 0.4119, 0.1841, 0.4237], ["O", 0.671, 0.6499, 0.1643], ["O", 0.3786, 0.7472, 0.1609], ["O", 0.636, 0.6432, 0.4503], ["O", 0.3022, 0.736, 0.4935], ["O", 0.0263, 0.5905, 0.6526], ["O", 0.642, 0.9222, 0.2498], ["Sr", 0.6286, 0.4796, 0.6082], ["O", 0.1899, 0.7315, 0.7095], ["O", 0.441, 0.018, 0.7648], ["O", 0.7173, 0.8115, 0.7482], ["Sr", 0.3051, 0.168, 0.7002], ["Sr", 0.1997, 0.8031, 0.0782], ["Hf", 0.0183, 0.7355, 0.3275], ["O", 0.7866, 0.0011, 0.4488], ["Sr", 0.2232, 0.4007, 0.3844], ["O", 0.5889, 0.8721, 0.5333], ["O", 0.3872, 0.1481, 0.9449], ["Sr", 0.8291, 0.7401, 0.5857]]}, "structure_after_r2scan": {"lattice_angstrom": [[12.026, -0.47, 0.055], [-0.47, 11.577, 0.241], [0.055, 0.241, 11.396]], "sites_fractional": [["O", 0.7882, 0.8899, 0.0492], ["Hf", 0.3474, 0.4315, 0.64], ["Hf", 0.7159, 0.6276, 0.3214], ["Hf", 0.7083, 0.0352, 0.104], ["O", 0.888, 0.0794, 0.1422], ["O", 0.4508, 0.7687, 0.3372], ["O", 0.8927, 0.6217, 0.8656], ["Hf", 0.4227, 0.9924, 0.921], ["Hf", 0.9395, 0.9051, 0.1236], ["Sr", 0.4596, 0.544, 0.1559], ["O", 0.9099, 0.3324, 0.7591], ["O", 0.4427, 0.5518, 0.5511], ["Hf", 0.8297, 0.4622, 0.8263], ["Sr", 0.8201, 0.9613, 0.8437], ["O", 0.5247, 0.8615, 0.8835], ["O", 0.0974, 0.3064, 0.0779], ["O", 0.2633, 0.9332, 0.8682], ["O", 0.3442, 0.9857, 0.096], ["Hf", 0.0944, 0.9706, 0.82], ["O", 0.3581, 0.5038, 0.8016], ["Sr", 0.0205, 0.5089, 0.0784], ["Hf", 0.5863, 0.9008, 0.7098], ["O", 0.7019, 0.0406, 0.7054], ["O", 0.1812, 0.8191, 0.2798], ["O", 0.4606, 0.7677, 0.6718], ["Sr", 0.2312, 0.3879, 0.9397], ["O", 0.9871, 0.7436, 0.1495], ["Sr", 0.9385, 0.2248, 0.96], ["O", 0.9721, 0.9205, 0.2946], ["Hf", 0.5001, 0.4447, 0.8775], ["O", 0.4847, 0.3542, 0.7168], ["O", 0.0198, 0.322, 0.5434], ["Sr", 0.8885, 0.4572, 0.4802], ["O", 0.4676, 0.0294, 0.3073], ["O", 0.0501, 0.7893, 0.5044], ["O", 0.0613, 0.9739, 0.0188], ["O", 0.07, 0.4748, 0.8521], ["Hf", 0.2882, 0.694, 0.3089], ["O", 0.6873, 0.147, 0.2355], ["O", 0.6663, 0.4124, 0.8801], ["O", 0.519, 0.5975, 0.9431], ["Sr", 0.1248, 0.0001, 0.4536], ["Sr", 0.6836, 0.7164, 0.9562], ["O", 0.8462, 0.3056, 0.3006], ["Sr", 0.3664, 0.7008, 0.8584], ["O", 0.7362, 0.1306, 0.9589], ["Hf", 0.1462, 0.6533, 0.5531], ["O", 0.1096, 0.6106, 0.3771], ["O", 0.8628, 0.4093, 0.001], ["Hf", 0.8938, 0.1463, 0.3012], ["O", 0.0035, 0.8257, 0.801], ["O", 0.5388, 0.3117, 0.2904], ["Sr", 0.6106, 0.1954, 0.7847], ["O", 0.1537, 0.0138, 0.6643], ["O", 0.5479, 0.9996, 0.0604], ["O", 0.201, 0.4877, 0.5753], ["O", 0.7359, 0.3044, 0.5361], ["O", 0.3193, 0.0605, 0.4973], ["O", 0.7067, 0.4645, 0.3628], ["Hf", 0.4837, 0.7205, 0.5073], ["O", 0.7806, 0.5267, 0.6684], ["O", 0.3524, 0.3027, 0.5162], ["O", 0.0504, 0.1612, 0.3415], ["O", 0.3057, 0.2128, 0.2747], ["O", 0.2937, 0.532, 0.2717], ["Hf", 0.681, 0.2769, 0.3731], ["Sr", 0.4561, 0.1906, 0.1262], ["Sr", 0.157, 0.1317, 0.1608], ["Sr", 0.3092, 0.8923, 0.6356], ["O", 0.5718, 0.153, 0.4612], ["Hf", 0.4627, 0.9002, 0.1951], ["Sr", 0.8669, 0.1728, 0.6183], ["O", 0.871, 0.6577, 0.3711], ["Hf", 0.063, 0.653, 0.8234], ["O", 0.1563, 0.6544, 0.9634], ["Hf", 0.6255, 0.0072, 0.3917], ["O", 0.9819, 0.0856, 0.8069], ["O", 0.4346, 0.38, 0.0247], ["Hf", 0.0724, 0.397, 0.6877], ["Sr", 0.7025, 0.3941, 0.1085], ["O", 0.21, 0.3185, 0.7393], ["Hf", 0.4082, 0.1805, 0.4051], ["O", 0.668, 0.6037, 0.1582], ["O", 0.3667, 0.7478, 0.1421], ["O", 0.6342, 0.6654, 0.4625], ["O", 0.2996, 0.7242, 0.4895], ["O", 0.0141, 0.5688, 0.6478], ["O", 0.6376, 0.9083, 0.2475], ["Sr", 0.6191, 0.4637, 0.5728], ["O", 0.1928, 0.7126, 0.7132], ["O", 0.4623, 0.0176, 0.7345], ["O", 0.7135, 0.803, 0.7542], ["Sr", 0.3198, 0.158, 0.692], ["Sr", 0.1969, 0.8284, 0.0659], ["Hf", 0.0209, 0.7518, 0.3302], ["O", 0.7913, 0.0726, 0.4263], ["Sr", 0.1886, 0.3636, 0.3819], ["O", 0.5809, 0.8913, 0.5201], ["O", 0.4363, 0.1614, 0.9092], ["Sr", 0.8539, 0.7209, 0.6412]]}, "run_times": ["r²SCAN and HSE06 on the channel's crystal in our DFT code (4 atoms): 11 s on 16 vCPUs (Intel Xeon).", "melt, quench and vibrations of the glass with PET-MAD, 6 runs (100 atoms): 870 to 2,480 s each on 4 vCPUs (AMD EPYC, Intel Xeon).", "r²SCAN relaxation of the glass in our DFT code, 6 runs (100 atoms): 321 to 1,198 s each on 16 vCPUs (AMD EPYC, Intel Xeon).", "levels of the glass in our DFT code, once with HSE06 and twice with dielectric-dependent PBE0, 6 runs (100 atoms): 383 to 1,085 s each on 16 vCPUs (AMD EPYC, Intel Xeon).", "melt and quench of the insulator on the channel with PET-MAD, 10 runs (282 atoms): 1,141 to 1,370 s each on 16 vCPUs (AMD EPYC).", "r²SCAN relaxation of the stack in our DFT code, 10 runs (372 atoms): 499 to 1,784 s each on 16 vCPUs (Intel Xeon)."]}